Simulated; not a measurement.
{"formula": "FeIn2PuO8", "space_group": "Cmmm", "property": "electric field gradients and quadrupole couplings", "method": {"name": "r²SCAN+U (U = 2.5 eV on Fe and 1 eV on Pu)", "program": "dft", "known_error": "In our tests on 74 crystals, none a known magnet or with a U, 83 quadrupole couplings lay typically 10% from the measured ones, but small ones can be far off, and in four salts with nearly degenerate d orbitals Fe's Mössbauer splittings were mostly 1.6 to 3 times too large."}, "notes": ["The gradients are for atoms at rest. Vzz is the tensor's principal value of largest size. A coupling is the size of eQVzz/h, for the isotope's tabulated quadrupole moment Q (Stone, IAEA, INDC(NDS)-0833, 2021). A site's number counts its element's sites in the structure's order.", "Spin–orbit coupling is left out, which can move the gradients at and beside In and Pu. In our tests it moved some heavy elements' by next to nothing, and Bi's in Bi₂Se₃ by over half.", "The gradients are those of the magnetic state, whose order, uneven filling of the orbitals or slight distortion can give a site a gradient or an asymmetry that the structure's symmetry forbids. Where it makes a site's atoms differ, the largest is given. An NQR line leaves out the hyperfine field of that order, which would split it.", "The remaining notes are on the crystal's structure and ground state.", "In our tests on oxides, the gap in r²SCAN with a U missed measured ones by 0.5 eV on average, and was about as often too wide as too narrow.", "r²SCAN+U can choose the wrong magnetic order, or give one to a crystal that really has none."], "caution": "Some of these results are doubtful; see the notes after them.", "values": {"sites": {"Fe": {"Vzz_1e21_V_per_m2": -11.1, "asymmetry": 0.33}, "In": {"Vzz_1e21_V_per_m2": 10.3, "asymmetry": 0.43, "Vzz_axis": "along b (towards a neighbouring O)", "isotope": "115In", "quadrupole_coupling_size_MHz": 193, "highest_NQR_line_MHz": 31.7}, "Pu": {"Vzz_1e21_V_per_m2": null}, "O1": {"Vzz_1e21_V_per_m2": -7.17, "asymmetry": 0.46, "isotope": "17O", "quadrupole_coupling_size_MHz": 4.44, "highest_NQR_line_MHz": 1.28}, "O2": {"Vzz_1e21_V_per_m2": -5.57, "asymmetry": 0.85, "isotope": "17O", "quadrupole_coupling_size_MHz": 3.45, "highest_NQR_line_MHz": 0.935}, "O3": {"Vzz_1e21_V_per_m2": -6.22, "asymmetry": 0.84, "isotope": "17O", "quadrupole_coupling_size_MHz": 3.85, "highest_NQR_line_MHz": 1.05}}}, "structure": {"cell": {"a": 6.703, "b": 7.013, "c": 6.457}, "sites": [["Fe", "2a", 0, 0, 0], ["In", "4l", 0, 0.5, 0.2381], ["Pu", "2d", 0, 0, 0.5], ["O", "4g", 0.2865, 0, 0], ["O", "4h", 0.3014, 0, 0.5], ["O", "8n", 0, 0.1826, 0.2615]], "relaxed_in": "r²SCAN+U (U = 2.5 eV on Fe and 1 eV on Pu)", "starting_structure": "a calculated one from the Alexandria database"}, "ground_state": {"method": "r²SCAN+U", "program": "dft", "energy_above_hull_meV_per_atom": 147, "magnetic_order": "antiferromagnetic"}, "notes_on_the_results": {"notes": ["In 10²¹ V/m², Vzz comes out as +42.4 (asymmetry 0.46) at Pu. That isn't given as a value, since the f shell may be partly filled, and this calculation can't be relied on for which of its orbitals are filled.", "By Löwdin's projections, In's p orbital along the axis of Vzz holds 0.38 electrons, and the two across it 0.38 each on average. These counts move charge from anions to cations, so they compare only between sites with like neighbours, and to about 0.03 electron. In our tests an imbalance of under 0.2 electron followed the gradient poorly.", "Where the asymmetry is near 1, Vzz's sign and axis say little.", "The remaining notes are on the crystal's structure and ground state.", "The ground state's moments on plutonium are the spins alone, without the orbital moments that spin–orbit coupling brings. The real moments on plutonium, and their order, may be quite different, or they may vanish.", "The electrons with a U may settle in several states, and this is the lowest that a search found in this cell."]}, "run_times": {"this_property": ["r²SCAN+U single point with electric field gradients (24 atoms, 128 k-points, spin-polarised): 20 s on 16 vCPUs (AMD EPYC).", "r²SCAN+U single point (24 atoms, 128 k-points, spin-polarised): 26 s on 16 vCPUs (AMD EPYC).", "Together these used 12 vCPU-minutes."]}}